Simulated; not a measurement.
{"step": "N2H4* + O* → NH2NH* + OH*", "face": "β-Mo₂N(001)", "about": "Part of a network of reactions for the thermal atomic layer deposition of Mo2N on itself. The slab was cut from the crystal at rev-vdW-DF2's lattice (a = 4.244, c = 7.987 Å), and is 10.3 Å thick, with its lowest 67% of atoms held and Mo and N outermost. In rev-vdW-DF2 it had the lowest surface energy of 12 endings with the film's own formula, of 8 low-index faces that aren't polar, each in its smallest cell. In rev-vdW-DF2's tests of this slab with Cl, CO and an adatom, a finer k-mesh than the energies' moved an energy of adsorption by up to 0.03 eV (1.3%), a wider cell (where the site was the same) by 0.01 eV (0.4%), and more held layers by 0.01 eV (0.6%), where the percentages are of those energies' mean size. In rev-vdW-DF2 3.5% of the bulk crystal's phonon modes are imaginary, down to 125i cm⁻¹, so it may distort, though this slab didn't. By that functional's static energies this ending would take up more N wherever the film is stable, so a lone fragment here binds to a face that would probably be partly covered. Vibrations are taken on a rigid slab, so by the reduced mass the stretch of a bond to one of its N, other than H's, can be a quarter or more too low. The film is taken to be this form of the crystal, though it may grow in another, or be amorphous.", "method": "Plane-wave PAW DFT in our DFT code. rev-vdW-DF2 made the structures and vibrations, from starts that learned potentials proposed, and r²SCAN+rVV10, optB88-vdW and RPBE are single points on those structures. optB88-vdW is close kin to rev-vdW-DF2, so their agreement shows little, and RPBE has no dispersion, so it binds large fragments too weakly. A star marks what is adsorbed. Each fragment is alone in its cell on a clean face, where a film that grows is crowded and rough. Energies are electronic, with no zero-point energy unless they say so. The slab is Mo72N36, with its lowest 72 atoms held, in a cell of 1.08 nm² by 27.5 Å, with a dipole correction. Its k-mesh is 2×2 shifted for structures and 3×3 shifted for energies, which are extrapolated from a Gaussian smearing of 0.2 eV. Each energy had a search for lower electronic states. rev-vdW-DF2's also tested for a magnet, and the other methods have spin only where it found one. Wavenumbers are with the slab held still, so by the reduced mass the stretch of a bond to one of its atoms is too low, by up to about half where that atom is much the lighter. Reactants and products are each at their lowest found, and apart, from runs that aren't among those timed here. Atoms count as bonded within 1.22 times the sum of their covalent radii plus 0.1 Å, and hollows of different stacking aren't told apart.", "search": "The learned potential PET-MAD began 18 scans and 40 guesses with the bonds half made, and refined the lowest, which it also tried at 24 other places. Another learned potential climbed from 32 copies of the lowest tops. DFT tried 3 of the lowest paths, and a lower one may exist. Moves between sites and conformers are taken to be faster than the step. One calculator jumped between all these structures, which is the likely cause of any warning on its trajectory's energy.", "known_errors": ["Against 15 barriers of small molecules on Ru, Rh, Ir and NiAl, derived from measurements (three are those of functionals that match molecular beams, one of them RPBE), the mean absolute error was 0.41 eV (46% of the mean size) in rev-vdW-DF2, 0.50 (55%) in r²SCAN+rVV10, 0.35 (39%) in optB88-vdW and 0.16 (18%) in RPBE. On average rev-vdW-DF2 put the 7 from the gas 0.56 eV (77%) too low, the 5 splittings on the surface 0.29 eV (31%) too low and the 3 recombinations 0.28 eV (22%) too high. In rev-vdW-DF2, 29 differences between them of over 0.2 eV (0.87 on average) were 58% off, and 86% had the right sign. So rev-vdW-DF2 missed our pass mark (0.2 eV and 25%, with differences under 50% off and 85% right in sign). RPBE met it. Trends between faces are barely tested. No measured case had a halogen, a precursor or a large ligand, or was on Mo or a silicide.", "A random 162 steps were searched again on PET-MAD alone, about three times as hard and from another seed. In rev-vdW-DF2 its top was over 0.1 eV lower (about 14% of a typical barrier) in 24, and that much higher in 11. Only 10 of the lower ones were converged saddles that lead to the products, and those were at most 0.5 eV lower.", "As a test of the program alone, VASP made r²SCAN+rVV10 single points on the same structures for 1099 steps of smaller fragments without spin. Its barriers differed from our DFT code's by a mean 0.004 eV (0.6% of their mean size), and by at most 0.03."], "outcome": "The top is a saddle that was converged on DFT's forces, with a negative curvature along its mode. DFT relaxations from its two sides gave the structures before and after it. Those could stop at 0.05 eV/Å, so either may be a shelf and no true minimum.", "top_above_the_reactants_eV": {"rev-vdW-DF2": -0.14, "r²SCAN+rVV10": -0.23, "optB88-vdW": -0.12, "RPBE": -0.09, "range": "0.14 eV, 97% of their mean size (0.11 eV without RPBE)"}, "reaction_energy_eV": {"rev-vdW-DF2": -0.3, "r²SCAN+rVV10": -0.37, "optB88-vdW": -0.3, "RPBE": -0.26, "range": "0.11 eV, 36% of their mean size (0.07 eV without RPBE)", "signs": "agree"}, "rates": {"about": "By transition-state theory, at kT/h over the highest in free energy of the top and the two sides, with no tunnelling, diffusion or count of equivalent paths. Where two fragments meet, a constant is per site, and is to be multiplied by both coverages. The adsorbate's atoms vibrate harmonically on a rigid slab, with imaginary modes and those under 50 cm⁻¹ raised to that, which understates the entropy of what is loosely bound.", "°C": [200, 300, 400], "forward": "In every method its free energy only falls, so it's at the theory's ceiling of kT/h, about 1e13 per s.", "backward": {"rev-vdW-DF2_zero_point_change_to_the_top_eV": -0.08, "rev-vdW-DF2_prefactor_over_the_top_at_300_°C_per_s": "3.4e+12", "log10_rate_constant_per_s": {"rev-vdW-DF2": [9.8, 10.4, 10.9], "r²SCAN+rVV10": [9.0, 9.8, 10.4], "optB88-vdW": [9.7, 10.4, 10.9], "RPBE": [10.2, 10.8, 11.2], "range": [1.2, 1.0, 0.8], "range_without_RPBE": [0.8, 0.6, 0.5]}}}, "in_rev-vdW-DF2": {"apart": {"N2H4*": "N to 1 Mo (×2)", "O*": "O to 3 Mo", "NH2NH*": "N to 2 Mo; N to 1 Mo", "OH*": "O to 2 Mo"}, "along_the_path": {"before": {"eV_against_the_top_on_the_structures_mesh": -0.04, "parting_N1–H2_Å": 1.09, "forming_H2–O7_Å": 1.49, "bonded": "N to 1 Mo (×2); O to 2 Mo"}, "top": {"eV_against_the_top_on_the_structures_mesh": 0.0, "parting_N1–H2_Å": 1.28, "forming_H2–O7_Å": 1.19, "bonded": "N to 1 Mo (×2); O to 2 Mo"}, "after": {"eV_against_the_top_on_the_structures_mesh": -0.02, "parting_N1–H2_Å": 1.51, "forming_H2–O7_Å": 1.05, "bonded": "N to 1 Mo (×2); O to 2 Mo"}}, "at_the_top": {"bonds_to_the_slab_Å": {"N1–Mo(s)": [2.22], "N4–Mo(s)": [2.28], "O7–Mo(s)": [2.06, 2.09]}, "own_bonds_Å": {"N1–H2": 1.28, "N1–H3": 1.03, "N1–N4": 1.46, "N4–H5": 1.03, "N4–H6": 1.03, "H2–O7": 1.19}, "bader_charge_e": -0.99, "bader_charges_e": {"N1": -0.79, "H2": 0.55, "H3": 0.34, "N4": -0.71, "H5": 0.37, "H6": 0.37, "O7": -1.11}, "work_function_eV": {"clean": 4.15, "with_it": 3.58}, "d_band_centre_of_the_bonded_atoms_when_clean_eV": -0.3, "largest_move_of_a_slab_atom_Å": 0.24, "wavenumbers_cm-1": "607i 187 201 245 289 361 439 517 586 671 705 899 1076 1206 1291 1403 1556 1566 3288 3332 3367", "structure_Å": "N1 0.00 0.00 1.80; H2 0.20 -1.25 1.66; H3 -0.47 0.28 2.67; N4 1.40 0.40 1.83; H5 1.92 -0.20 2.49; H6 1.50 1.38 2.13; O7 0.53 -2.33 1.25; Mo(s) -0.85 0.33 -0.22; Mo(s) 2.08 0.33 -0.34; Mo(s) -0.79 -2.71 -0.28; Mo(s) 2.00 -2.62 -0.20"}}, "notes": ["In rev-vdW-DF2, r²SCAN+rVV10, optB88-vdW, RPBE the top lies below the reactants or the products, so the barrier is only the rise to the higher of those."], "notes_on_the_results": {"doubts": ["The minimum just before the top, with the reactants side by side, lies 0.19 eV below them apart, so the barrier from there is that much higher."]}, "run_times": ["a search for a fragment's poses with the learned potential PET-MAD (114 atoms): 225 s on 16 vCPUs (AMD EPYC).", "a search for a step's saddles with the learned potential PET-MAD (115 atoms): 2,278 s on 16 vCPUs (AMD EPYC).", "rev-vdW-DF2 search for a saddle and its ends in our DFT code, with the learned potential PET-MAD choosing the steps (115 atoms): 2,971 s on 16 vCPUs (Intel Xeon).", "rev-vdW-DF2 relaxation of a slab in our DFT code (108 atoms): 56 s on 16 vCPUs (AMD EPYC).", "rev-vdW-DF2 single point on a slab in our DFT code, with a search for lower electronic states, 3 runs (108 to 115 atoms): 31 to 1,487 s each on 16 vCPUs (AMD EPYC, Intel Xeon).", "r²SCAN+rVV10 single point on a slab in our DFT code, with a search for lower electronic states, 2 runs (108 to 115 atoms): 227 to 292 s each on 16 vCPUs (AMD EPYC, Intel Xeon).", "optB88-vdW single point on a slab in our DFT code, with a search for lower electronic states, 2 runs (108 to 115 atoms): 87 to 95 s each on 16 vCPUs (AMD EPYC, Intel Xeon).", "RPBE single point on a slab in our DFT code, with a search for lower electronic states, 2 runs (108 to 115 atoms): 110 to 122 s each on 16 vCPUs (Intel Xeon).", "searches for saddles and their ends with a learned potential, and not DFT (115 atoms): 28 s on one shared H100.", "rev-vdW-DF2 force constants of an adsorbate by finite differences in our DFT code, 2 runs (115 atoms): 375 to 526 s each on 16 vCPUs (AMD EPYC, Intel Xeon)."]}